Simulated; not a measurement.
{"formula": "Cs2PtC2", "space_group": "P-3m1", "property": "self-trapping of a carrier as a small polaron", "of": {"carrier": "electron"}, "method": {"name": "r²SCAN supercell at one k-point, searched from several distortions in PBEsol, with the carrier's self-interaction avoided by taking its energy from an orbital of the distorted, neutral cell and its forces from a run with a twentieth of it", "program": "VASP 6.6.1, with our DFT code for the permittivities", "known_error": "In 34 cases in oxides and halides, of which only three were free holes, it agreed with measurement on whether a carrier traps itself."}, "notes": ["A starting distortion around a single atom was calculated for Pt and Cs, and for no other element.", "The values leave out spin–orbit coupling.", "The remaining notes are on the crystal's structure and ground state.", "In an intermetallic compound, boride, carbide or silicide of a transition metal, the gap in r²SCAN can be too wide as well as too narrow.", "With spin–orbit coupling a gap in r²SCAN is usually too narrow, so it needn't be nearer the real one than the gap without."], "structure": {"cell": {"a": 5.69, "c": 5.216}, "sites": [["Cs", "2d", "1/3", "2/3", 0.2757], ["Pt", "1a", 0, 0, 0], ["C", "2c", 0, 0, 0.3786]], "relaxed_in": "r²SCAN", "starting_structure": "a measured one from the Crystallography Open Database"}, "values": {"trapping_energy_eV": 0.0}, "ground_state": {"method": "r²SCAN", "program": "our DFT code", "energy_above_hull_meV_per_atom": 0, "magnetic_order": "none"}, "notes_on_the_results": {"notes": ["The supercell has 50 atoms, and its images lie 11.4 Å apart. In that cell, at one mean-value k-point, away from Γ, VASP relaxed three starting distortions with PBEsol, in which none bound the electron, and then the likeliest of them with r²SCAN. In r²SCAN, at that k-point, the undistorted cell's lowest empty orbital is 39% on Pt, 30% on Cs and 30% on C, counting only what lies within spheres about the atoms, which would miss much of it if it is s-like.", "No self-trapped electron was found. From the likeliest starting structure it spread too far to count as localised in both functionals, even when the forces that it exerts on the atoms were artificially increased. So the trapping energy is given as 0. A large polaron, wider than the cell, isn't ruled out."]}, "run_times": {"this_property": ["Our DFT code, r²SCAN single point, 2 runs (5 atoms): 7 s (80 k-points) and 7 s (336 k-points) on 4 vCPUs (AMD EPYC).", "Our DFT code, r²SCAN DFPT Γ-point phonons, permittivity and Born charges with their ground state (5 atoms, 180 k-points, 9×9×9 k-mesh for the density and further k-points of its own for the field's response): 30 s on 16 vCPUs (AMD EPYC).", "Our DFT code, r²SCAN DFPT Γ-point phonons with their ground state (5 atoms, 750 k-points): 24 s on 16 vCPUs (AMD EPYC)."]}}